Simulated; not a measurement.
{"formula": "LaCuSnSe3", "space_group": "Cmcm", "property": "relaxed structure and formation energy", "method": {"name": "r²SCAN+rVV10", "program": "dft"}, "notes": ["A learned potential took the relaxation's first steps, and DFT finished it. No distortion of lower symmetry was looked for, except any that an order of spins or orbitals brings, so the crystal may be unstable against one.", "The values with spin–orbit coupling rest on a further run, with no atom moved. All the others leave it out.", "The hull is built from a list of measured and predicted phases of these elements, in the same method. Most of those were relaxed by a learned potential and then loosely by DFT, which in a few left the potential's cell as it was.", "In our tests the cohesive energies of 22 transition metals missed by 0.4 eV per atom on average, and a compound carries its elements' errors in proportion.", "A label such as Se1 counts that element's sites, in the structure's order.", "The formation energy is relative to double hcp La, fcc Cu, grey Sn and trigonal Se.", "Our list of phases has no other structure of this formula, so none was compared.", "r²SCAN+rVV10 puts Cu's and Ag's filled d levels too high, so such a compound's gap is typically 0.6 to 1.1 eV too narrow, and can close."], "values": {"formation_energy_eV_per_atom": -1.106, "energy_above_hull_meV_per_atom": 103, "cohesive_energy_eV_per_atom": 4.43, "band_gap_eV": 1.35, "gap_is_direct": false, "least_direct_gap_eV": 1.56, "density_g_per_cm3": 6.1, "volume_Å3_per_atom": 25.33, "magnetic_order": "none", "formation_energy_with_spin_orbit_eV_per_atom": -1.102, "band_gap_with_spin_orbit_eV": 1.33, "least_direct_gap_with_spin_orbit_eV": 1.52, "dimensions_of_bonding": 3, "is_polar": false, "nearest_neighbours_Å": {"Cu–Se": 2.45, "La–Se": 2.98, "Sn–Se": 3.03}, "neighbours": {"La": "6 Se (2 at 2.98 and 4 at 2.99 Å) and 4 Cu at 3.48 Å [LaSe₆ octahedron, angles 87 to 93°]", "Cu": "4 Se (2 at 2.45 and 2 at 2.52 Å), 2 Sn at 3.44 Å and 4 La at 3.48 Å [CuSe₄ tetrahedron, angles 100 to 112°]", "Sn": "6 Se (4 at 3.03 and 2 at 3.17 Å) and 2 Cu at 3.44 Å [SnSe₆ trigonal prism]", "Se1": "2 Cu at 2.52 Å (109° apart), 2 La at 2.98 Å and 2 Sn at 3.17 Å", "Se2": "1 Cu at 2.45 Å, 2 La at 2.99 Å and 2 Sn at 3.03 Å"}, "lowest_mixture_of_other_formulas": [{"formula": "La3CuSnSe7", "space_group": "P6_3", "share_of_atoms": 0.667, "formation_energy_eV_per_atom": -1.654, "structure_is_from": "the Materials Project"}, {"formula": "SnSe", "space_group": "Pnma", "share_of_atoms": 0.222, "formation_energy_eV_per_atom": -0.478, "structure_is_from": "the Materials Project"}, {"formula": "Cu", "share_of_atoms": 0.111}], "energy_above_that_mixture_meV_per_atom": 103}, "structure": {"cell": {"a": 4.105, "b": 13.29, "c": 11.143}, "sites": [["La", "4a", 0, 0, 0], ["Cu", "4c", 0, 0.4698, 0.25], ["Sn", "4c", 0, 0.7618, 0.25], ["Se", "4c", 0, 0.0801, 0.25], ["Se", "8f", 0, 0.3519, 0.0815]], "relaxed_in": "r²SCAN+rVV10", "before_relaxation": {"source": "a calculated one from the Open Quantum Materials Database", "space_group": "Cmcm", "cell": {"a": 4.126, "b": 13.46, "c": 11.174}, "sites": [["La", "4a", 0, 0, 0], ["Cu", "4c", 0, 0.4701, 0.25], ["Sn", "4c", 0, 0.7625, 0.25], ["Se", "4c", 0, 0.0809, 0.25], ["Se", "8f", 0, 0.3531, 0.0803]]}}, "notes_on_the_results": {"notes": ["Through its 6 Se, La shares edges with 2 La, 4 Cu and 2 Sn, and corners with 2 La (La–Se–La 138°) and 8 Sn. Through its 4 Se, Cu shares edges with 4 La and 3 Sn, and corners with 2 Cu (Cu–Se–Cu 109°) and 2 Sn. Through its 6 Se, Sn shares faces with 2 Sn, edges with 2 La and 3 Cu, and corners with 8 La and 2 Cu.", "No moments survive from a start with parallel spins.", "The band gap is indirect, from Γ to a point near k = (0, 0.67, 0). The least direct gap lies at a point near k = (0, 0.48, 0). Here k is in the reciprocal axes of the conventional cell."], "on_the_method": {"known_error": "On compounds with a large volume per atom in our tests, it missed measured formation enthalpies by 0.06 eV per atom and volumes by 1.7% on average. Its competing phases and elements may have used any of our builds. Put on one zero, their energies agreed within 0.13 meV per atom in nine of ten, but about one magnetic run in fifty ended in another state."}}, "run_times": {"relaxation_and_ground_state": ["The learned potential PET-MAD, first guess at the structure, which DFT may not use (12 atoms): 13 s on 4 vCPUs (AMD EPYC).", "r²SCAN+rVV10 single point, 2 runs (12 atoms): 13 s (24 k-points) and 24 s (40 k-points, spin-polarised) on 4 vCPUs (Intel Xeon).", "r²SCAN+rVV10 relaxation, 2 runs (12 atoms): 14 s (40 k-points, 7 steps) and 14 s (144 k-points, 3 steps) on 16 vCPUs (Intel Xeon).", "r²SCAN+rVV10 single point with band energies (12 atoms, 40 k-points, bands at 52 k-points): 14 s on 16 vCPUs (Intel Xeon).", "r²SCAN+rVV10 single point with band energies (12 atoms, 40 k-points, bands at 30 k-points): 31 s on 4 vCPUs (Intel Xeon).", "r²SCAN+rVV10+SOC single point with band energies (12 atoms, 24 k-points, bands at 11 k-points): 11 s on 16 vCPUs (Intel Xeon).", "Together these used 20 vCPU-minutes."]}}